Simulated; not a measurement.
{"formula": "LuCuSeS", "space_group": "P3m1", "property": "Bader charges", "method": {"name": "r²SCAN, with Bader's analysis of the density", "program": "our DFT code", "known_error": "In our tests on over 100 crystals, our DFT code's and VASP's mean charges of an element differed by 0.01 e in the median, and by about 0.3 e at most, in perchlorates, where our DFT code's match a calculation with all the electrons."}, "notes": ["A Bader charge is not an oxidation state: in a salt it's usually smaller, and in an alloy it also counts how the atoms share the space.", "Our own script averages the atoms' charges, and gives any maximum of the density on a bond between two like atoms of a non-metal or metalloid to those atoms.", "The remaining notes are on the crystal's structure and ground state.", "r²SCAN puts Cu's and Ag's filled d levels too high, so such a compound's gap is typically 0.6 to 1.1 eV too narrow, and can close."], "structure": {"cell": {"a": 3.961, "c": 6.172}, "sites": [["Lu", "1a", 0, 0, 0], ["Cu", "1b", "1/3", "2/3", 0.4179], ["Se", "1c", "2/3", "1/3", 0.2802], ["S", "1b", "1/3", "2/3", 0.7857]], "relaxed_in": "r²SCAN", "starting_structure": "a calculated one, made by putting other elements into a structure from the Materials Project or the Crystallography Open Database and relaxing it with the learned potential PET-OMat"}, "values": {"mean_charges_e": {"Lu": 1.94, "Cu": 0.45, "Se": -1.13, "S": -1.26}, "mean_basin_volumes_Å3": {"Lu": 14.1, "Cu": 14.3, "Se": 26.9, "S": 28.5}}, "ground_state": {"method": "r²SCAN", "program": "our DFT code", "energy_above_hull_meV_per_atom": 8, "magnetic_order": "none"}, "run_times": {"this_property": ["Our DFT code, r²SCAN single point with Bader charges (4 atoms, 450 k-points): 24 s on 4 vCPUs (Intel Xeon)."]}}